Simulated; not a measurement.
{"fragment": "SiI2CH3", "formula": "SiCH3I2", "face": "TaSi₂(10-12)", "about": "Part of a network of reactions for the thermal atomic layer deposition of TaSi2 on itself. The slab was cut from the crystal at rev-vdW-DF2's lattice (a = 4.800, c = 6.586 Å), and is 7.6 Å thick, with its lowest 52% of atoms held and Si outermost. In rev-vdW-DF2 it had the lowest surface energy of 24 endings of 6 low-index faces that aren't polar, each in its smallest cell, at chemical potentials midway between those of the film's equilibria with its two neighbouring solids. In rev-vdW-DF2's tests of this slab with Cl, CO and an adatom, a finer k-mesh than the energies' moved an energy of adsorption by up to 0.009 eV (0.6%), a wider cell (where the site was the same) by 0.01 eV (0.7%), and more held layers by 0.06 eV (3.8%), where the percentages are of those energies' mean size.", "method": "Plane-wave PAW DFT. rev-vdW-DF2 made the structures and vibrations, from starts that learned potentials proposed, and r²SCAN+rVV10, optB88-vdW and RPBE are single points on those structures. optB88-vdW is close kin to rev-vdW-DF2, so their agreement shows little, and RPBE has no dispersion, so it binds large fragments too weakly. A star marks what is adsorbed. Each fragment is alone in its cell on a clean face, where a film that grows is crowded and rough. Energies are electronic, with no zero-point energy unless they say so. The slab is Ta27Si60, with its lowest 45 atoms held, in a cell of 1.53 nm² by 25 Å, with a dipole correction. Its k-mesh is 2×2 shifted for structures and 3×3 shifted for energies, which are extrapolated from a Gaussian smearing of 0.2 eV. Each energy had a search for lower electronic states. rev-vdW-DF2's also tested for a magnet, and the other methods have spin only where it found one. Free molecules and solids were relaxed in rev-vdW-DF2 too, in cells and meshes of their own, and each method has one cutoff for them and the slab. Atoms count as bonded within 1.22 times the sum of their covalent radii plus 0.1 Å, and hollows of different stacking aren't told apart. Wavenumbers are with the slab held still, so by the reduced mass the stretch of a bond to one of its atoms is too low, by up to about half where that atom is much the lighter.", "search": "The learned potential PET-MAD relaxed 112 starts, which were made by docking it at random sites. It then tried 64 changes to the lowest. Another learned potential relaxed 144 more starts. DFT relaxed 5 of the proposed structures.", "known_errors": ["Against 9 binding energies of H, O and small molecules on Ru, Rh and Ir, derived from measurements, the mean absolute error was 0.33 eV (29% of the mean size) in rev-vdW-DF2, 0.49 (43%) in r²SCAN+rVV10, 0.33 (29%) in optB88-vdW and 0.29 (25%) in RPBE. In rev-vdW-DF2, all of them were too strong. RPBE's error is mostly that of NH₃ and two alkanes, which it binds too weakly or not at all. In rev-vdW-DF2, 7 differences between them of over 0.2 eV (0.61 on average) were 25% off, and 100% had the right sign. So rev-vdW-DF2 missed our pass mark (0.2 eV and 25%, with differences under 50% off and 85% right in sign). Trends between faces are barely tested. No measured case had a halogen, a precursor or a large ligand, or was on Mo or a compound.", "A random 75 early fragments were searched again, about three times as hard and from another seed. In rev-vdW-DF2 that found a state over 0.1 eV lower (3% of a mean formation energy) in 6 of them, by at most 0.8 eV. The larger ones among them had had about 50 to 65 starts on PET-MAD, where later ones have 112."], "first_starts_that_became_something_else_on_PET-MAD": {"SiICH3* + I*": 19, "SiCH3* + 2 I*": 15}, "formation_energy_eV": {"reaction": "CH4(g) + SiH4(g) + 2 HI(g) → SiI2CH3* + 3.5 H2(g)", "rev-vdW-DF2": -2.48, "r²SCAN+rVV10": -2.47, "optB88-vdW": -2.48, "RPBE": -1.1, "range": "1.38 eV, 65% of their mean size (0.01 eV without RPBE)", "signs": "agree"}, "in_rev-vdW-DF2": {"bonded": "Si to 1 Ta; I to 1 Ta", "bonds_to_the_slab_Å": {"Si5–Ta(s)": [2.58], "I7–Ta(s)": [3.14]}, "own_bonds_Å": {"C1–H2": 1.1, "C1–H3": 1.1, "C1–H4": 1.1, "C1–Si5": 1.89, "Si5–I6": 2.59, "Si5–I7": 2.69}, "bader_charge_e": -0.35, "bader_charges_e": {"C1": -0.71, "H2": 0.03, "H3": 0.03, "H4": 0.03, "Si5": 1.12, "I6": -0.45, "I7": -0.4}, "work_function_eV": {"clean": 4.94, "with_it": 4.74}, "d_band_centre_of_the_bonded_atoms_when_clean_eV": 0.62, "largest_move_of_a_slab_atom_Å": 0.15, "wavenumbers_cm-1": "21 31 42 55 70 76 128 158 179 192 232 296 662 743 767 1216 1385 1390 2931 3008 3031", "poses_and_their_eV_above_it_on_the_structures_mesh": [["Si to 1 Ta; I to 1 Ta", 0.0], ["Si to 1 Ta; I to 1 Si and 1 Ta", 0.03], ["Si to 1 Ta; I to 1 Si", 0.09], ["Si to 1 Si; I to 1 Ta", 0.2]], "structure_Å": "C1 0.00 0.00 3.14; H2 0.68 -0.86 3.25; H3 0.60 0.88 2.85; H4 -0.49 0.19 4.10; Si5 -1.25 -0.42 1.78; I6 -2.60 -2.25 3.02; I7 -2.89 1.70 1.93; Ta(s) -0.97 -0.72 -0.76; Ta(s) -2.38 2.19 -1.13"}, "run_times": ["a search for a fragment's poses with the learned potential PET-MAD (94 atoms): 819 s on 16 vCPUs (Intel Xeon).", "relaxations with a learned potential, and not DFT (94 atoms): 18 s on one shared H100.", "rev-vdW-DF2 relaxation of a slab, 6 runs (87 to 94 atoms): 36 to 343 s each on 16 vCPUs (AMD EPYC, Intel Xeon).", "rev-vdW-DF2 single point on a slab, with a search for lower electronic states, 4 runs (87 to 94 atoms): 24 to 1,170 s each on 16 vCPUs (AMD EPYC, Intel Xeon).", "r²SCAN+rVV10 single point on a slab, with a search for lower electronic states, 2 runs (87 to 94 atoms): 135 to 366 s each on 16 vCPUs (AMD EPYC, Intel Xeon).", "optB88-vdW single point on a slab, with a search for lower electronic states, 2 runs (87 to 94 atoms): 43 to 88 s each on 16 vCPUs (AMD EPYC).", "RPBE single point on a slab, with a search for lower electronic states, 2 runs (87 to 94 atoms): 48 to 65 s each on 16 vCPUs (AMD EPYC).", "rev-vdW-DF2 force constants of an adsorbate by finite differences in the DFT code, 2 runs (94 atoms): 1,497 to 1,790 s each on 16 vCPUs (Intel Xeon)."]}